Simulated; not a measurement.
{"material": "amorphous Si₅₉Na₃₃B₈ oxide", "nominal_atomic_percent": {"B": 3.25, "Na": 13.39, "O": 59.43, "Si": 23.94}, "how_its_cells_were_made": "The learned potential PET-MAD-S 1.6 cooled 6 melts of about 99 atoms (starting temperature 4100 to 4300 K) at 110 to 120 K/ps, with its pressure corrected to DFT's, to 45% of their starting temperature, and then to 300 K in a few ps. VASP, in r²SCAN+rVV10 without spin, then relaxed each glass's atoms and volume at 0 K. Springs kept the hot anions from pairing. So fast a quench leaves more disorder than a real glass has, and the composition may really crystallise or unmix.", "cell": "Number 5 of 6. One cell's values scatter about the glass's.", "atoms_in_the_cell": {"B": 3, "Na": 13, "O": 59, "Si": 24}, "structure": {"method": "A learned potential's quench, last relaxed in r²SCAN+rVV10 by our DFT code.", "cubic_cell_side_angstrom": 11.214, "positions_angstrom": {"B": [[2.21, 10.18, 10.92], [0.28, 10.42, 0.99], [9.79, 5.56, 7.77]], "Na": [[7.47, 5.0, 10.48], [1.19, 2.67, 1.42], [5.37, 2.77, 9.06], [9.99, 3.74, 9.7], [4.59, 9.45, 2.25], [8.3, 7.79, 9.16], [4.47, 6.05, 2.81], [0.66, 0.72, 8.94], [4.21, 8.33, 8.56], [1.54, 8.18, 3.14], [5.41, 3.25, 5.15], [3.19, 7.16, 5.9], [6.59, 5.34, 7.4]], "O": [[7.69, 0.66, 7.99], [3.02, 9.26, 6.93], [0.88, 3.95, 3.6], [3.34, 7.78, 1.59], [11.16, 6.35, 2.89], [6.48, 0.92, 10.27], [3.56, 2.33, 1.25], [2.38, 6.19, 3.84], [9.29, 7.72, 1.65], [8.43, 9.51, 11.19], [10.33, 5.52, 0.58], [0.89, 4.92, 9.93], [10.29, 11.0, 1.16], [7.81, 0.55, 1.26], [9.12, 0.6, 10.15], [8.6, 5.36, 2.66], [2.23, 0.67, 6.96], [6.56, 8.03, 4.52], [9.58, 4.34, 4.8], [1.57, 5.0, 1.39], [5.38, 7.27, 6.86], [6.05, 10.43, 3.82], [8.6, 9.72, 3.84], [6.14, 2.64, 1.09], [0.81, 10.18, 10.94], [7.95, 2.93, 9.47], [7.98, 7.94, 6.79], [10.28, 6.66, 7.03], [8.93, 5.68, 8.75], [10.26, 8.91, 5.69], [2.9, 9.07, 10.52], [2.83, 0.13, 0.02], [4.68, 4.77, 0.72], [5.53, 5.01, 9.38], [4.74, 3.81, 3.15], [4.34, 2.49, 7.21], [2.45, 2.84, 5.45], [10.98, 10.85, 4.02], [8.63, 2.55, 6.46], [0.9, 2.41, 10.42], [3.59, 6.58, 10.34], [1.19, 7.2, 0.06], [11.12, 2.45, 5.61], [9.02, 6.83, 4.67], [6.9, 8.75, 2.02], [6.69, 1.05, 5.58], [1.05, 10.11, 2.07], [7.31, 7.15, 11.09], [2.02, 10.23, 4.72], [10.33, 4.31, 7.37], [3.26, 3.89, 10.01], [1.79, 3.0, 8.04], [4.22, 0.07, 5.5], [1.23, 1.5, 3.46], [7.02, 5.02, 5.03], [9.15, 0.03, 5.91], [3.03, 0.06, 2.68], [6.23, 9.79, 6.38], [5.15, 0.21, 1.21]], "Si": [[9.8, 10.22, 4.84], [9.92, 3.43, 6.06], [2.81, 2.26, 6.96], [9.8, 6.22, 1.99], [7.93, 8.19, 0.85], [5.75, 10.95, 5.35], [6.4, 1.1, 0.68], [2.85, 10.59, 6.11], [1.3, 5.4, 3.02], [6.46, 8.17, 6.17], [8.92, 11.01, 0.33], [9.41, 7.58, 6.03], [8.38, 5.34, 4.33], [2.8, 7.61, 0.13], [4.78, 3.42, 1.65], [1.38, 11.07, 3.45], [7.12, 9.21, 3.56], [7.85, 1.38, 9.43], [4.32, 5.1, 10.37], [3.6, 0.72, 1.35], [0.7, 5.66, 0.15], [8.05, 1.06, 6.47], [1.74, 3.49, 9.61], [1.13, 2.68, 4.57]]}}, "density": {"method": "The volume that VASP's r²SCAN+rVV10 gave after the learned potential's quench.", "known_error": "It was 4% from the measured density (root mean square) in 45 oxide glasses and dense films.", "g_per_cm3": 2.3}, "thermal_conductivity": {"method": "Calculated by the harmonic theory of Allen and Feldman, in r²SCAN+rVV10 without spin, by our plane-wave PAW DFT code. That relaxed the cell's atoms again at its volume, to 0.003 eV/Å, and found its force constants by perturbation theory, at 500 eV and Γ. They were interpolated to 4×4×4 wavevectors, with the long-ranged forces of the Born charges. A mode's diffusivity sums its couplings to the others by the heat flux, and we gave that sum's delta function a Gaussian's standard deviation of 1.4 meV, which is four spacings of the lower half of the modes. The modes have Bose–Einstein statistics, and the structure is frozen at every temperature. Anharmonicity, the long free paths of sound waves, any electrons' heat and a film's interfaces are left out.", "known_error": "It usually reads low, and it failed its check on films. For about 55 bulk oxide glasses at room temperature, it gave a median 0.8 of the measured value, and 0.65 to 1.1 for eight in ten. About a quarter of those were measured as diffusivities, which we multiplied by our own heat capacities. For 19 oxide and nitride films the median was 0.8 too, but that range was 0.5 to 1.6, and it predicted the changes between one laboratory's films no better than assuming none. In–Zn and In–Ga–Zn oxides read 0.45 to 0.75, and no oxide of Hf or Zr could be checked. Other temperatures are nearly unchecked, and the cold values can be much lower still, as Si₃N₄'s was at 100 K.", "at_300_k_w_per_m_k": 0.712, "along_x_y_and_z_at_300_k_w_per_m_k": [0.677, 0.821, 0.639], "by_temperature_w_per_m_k": {"100 K": 0.382, "150 K": 0.509, "200 K": 0.598, "250 K": 0.663, "300 K": 0.712, "400 K": 0.78, "500 K": 0.824, "600 K": 0.852}}, "dielectric_response": {"method": "Perturbation theory in r²SCAN+rVV10 by our DFT code, on a shifted 2×2×2 mesh, with the ions' part from the harmonic modes at Γ. One soft mode can dominate that part in a cell.", "known_error": "These weren't themselves checked against measurements. In 356 oxide cells both constants were a median 2% above those of a method in VASP, whose static constant erred by about 25% against measured oxides. That one was 1.6 to 1.8 times too high for five of nine films with much La or Zr, and only 0.4 to 0.6 of the four highest measured constants, those of Nb₂O₅, SrTa₂O₆, LaLuO₃ and a bismuth borate.", "electronic_dielectric_constant": 2.18, "static_dielectric_constant": 5.11, "mean_born_charges_e": {"B": 2.06, "Na": 1.07, "O": -1.57, "Si": 3.03}}, "run_times": ["r²SCAN+rVV10 relaxation, perturbation theory with a field and Allen–Feldman sums in our DFT code (99 atoms): 420 s on 16 vCPUs (AMD EPYC)."]}